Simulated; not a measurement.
{"material": "amorphous SiO₂/largely crystalline HfO₂ with an oxide layer of 75% Li and 25% Mo", "family": "dipole layers between amorphous silica and largely crystalline hafnia", "design": {"dopant": "Mo", "codopant": "Li", "share": 75}, "added_cations_1e14_per_cm2": {"Li": 5.44, "Mo": 1.81}, "method": "Learned potentials made this structure. NEP89 quenched the two films, and PET-MAD relaxed them, and then, with every mass set to 25 u, melted the middle of the stack at 5000 K, held it at 3200 K for 4.5 ps, cooled it to 1400 K in 9 ps and then to 100 K, and relaxed it. r²SCAN at 500 eV (PAW, Γ point, dipole correction) then relaxed it for up to 12 steps, towards 0.12 eV/Å. Atoms tagged 0 stayed where the potentials put them, and those tagged 2 moved as one body. The undoped stacks' and crystalline oxides' values were calculated beforehand in the DFT code, with the same PAW files. A threshold shift is the vacuum step of a blank, which is the same stack with a layer of HfO₂, less this stack's.", "check_against_measurements": "This method missed its check: for six elements, differences between mean shifts were 0.32 V off, where 0.25 was allowed and predicting no change gives 0.44. That supports a large change's direction, and not its size. The other quantities are unchecked. No measured shift was compared for Li. No measured shift was compared for Mo.", "limits": "There is no silicon channel, gate metal or fixed charge, and the layer was put at the interface by hand. The potentials have no explicit long-range electrostatics. PET-MAD's energies favour large dipoles more than r²SCAN's do, so it probably exaggerates differences between layers. The slab's free faces can set its gap. The melt's height is fixed by an assumed volume for each oxide, which the added thickness mostly repeats.", "note": "This is one small glass. Its step scatters from glass to glass by 0.6 to 1.2 V, depending on the layer, so only the mean of many is a prediction. A state's shares are as the DFT code divides it among the atoms, and another division would give other shares.", "zero_of_the_shifts": "The blank only adds HfO₂ to HfO₂, which should shift nothing, yet its vacuum step lies 0.26 ± 0.05 V from that of the stack with no layer, for an unknown cause. So the zero of these shifts is unsure by about that much, and those from the blank were mostly more negative than the measured ones.", "threshold_shift_of_all_cells_V": {"mean": -0.818, "standard_error": 0.082, "cells": 128, "mean_from_the_stack_with_no_layer": -0.553}, "r2SCAN": {"vacuum_step_hafnia_less_silica_eV": -0.317, "slab_gap_eV": 2.098, "highest_filled_state_shares": {"O": 0.94, "Si": 0.03, "Hf": 0.01, "Mo": 0.0, "Li": 0.02}, "lowest_empty_state_shares": {"O": 0.36, "Si": 0.0, "Hf": 0.04, "Mo": 0.59, "Li": 0.01}, "threshold_shift_V": -1.611, "largest_force_left_eV_per_angstrom": 0.462, "dopants": {"Li": {"effective_coordination_number": 3.29, "oxygen_bond_angstrom": 1.953, "share_of_its_oxygens_on_Si": 0.3, "share_of_its_oxygens_on_Hf": 0.7}, "Mo": {"effective_coordination_number": 4.48, "oxygen_bond_angstrom": 1.829, "share_of_its_oxygens_on_Si": 0.0, "share_of_its_oxygens_on_Hf": 0.8}}, "Si_O_Si_bridges": 44, "oxygens_on_one_Si": 8, "O_O_bonds": 0}, "structure_from_the_learned_potentials": {"cell_angstrom": [10.5, 10.5, 28.0], "elements": "O O O O Si O O Si Si Si O O Si O O O O Si Si O O O O O Si Si O Si O O O O O Si Si Si O Si Si Si Si O O O O O O Si O O O O O O O O O O Si Si Si O O Si O O Si O O O Si O O O O O Hf O O Hf O O O O Hf O O O O O O O Hf O Hf O Hf O O Hf O O Hf Hf Hf Hf O Hf Hf O O Hf O O Hf O O O O O O Hf Hf O Hf O O O O O Hf Hf Hf O O Hf O Hf O O Hf O O O Mo Mo Li Li Li O O Li Li O O O Li O O O O", "tags": "10110100000110001001000101100101011111111000110110010101111011101001000121111222212212211111221112221112111221121212212121112112121222221221122211111111111111111", "positions_angstrom": [[2.514, 6.79, 10.208], [8.428, 9.501, 7.386], [1.181, 2.572, 9.619], [0.522, 6.162, 13.171], [6.46, 1.243, 5.91], [6.394, 5.486, 13.653], [7.334, 5.438, 5.627], [0.918, 10.482, 6.424], [5.293, 10.36, 8.154], [8.407, 6.592, 6.085], [3.147, 2.494, 5.993], [8.808, 5.091, 12.404], [5.949, 8.99, 10.533], [2.041, 4.934, 5.963], [6.105, 4.55, 7.876], [6.341, 0.931, 7.502], [5.282, 10.263, 9.746], [0.314, 2.493, 8.236], [7.405, 8.448, 8.082], [1.812, 9.973, 10.242], [0.814, 1.424, 7.146], [8.409, 8.034, 5.254], [5.873, 8.886, 7.693], [4.65, 5.238, 10.04], [0.693, 5.272, 6.831], [5.224, 0.152, 12.678], [5.505, 1.603, 12.046], [3.574, 0.929, 6.038], [9.287, 2.164, 8.63], [5.306, 2.75, 9.653], [3.861, 0.274, 7.514], [3.785, 10.159, 12.12], [2.281, 0.068, 5.526], [0.616, 9.508, 9.25], [0.978, 5.979, 14.741], [10.378, 5.163, 12.087], [3.98, 6.329, 12.373], [1.033, 6.599, 9.625], [9.01, 1.276, 9.966], [7.422, 4.393, 12.959], [2.211, 10.355, 11.815], [7.872, 6.982, 7.577], [10.147, 10.115, 5.475], [5.003, 0.852, 5.24], [6.247, 9.511, 12.032], [0.186, 8.008, 9.695], [0.218, 3.897, 7.495], [6.3, 2.385, 10.899], [1.865, 1.446, 11.931], [9.927, 5.966, 6.06], [1.153, 6.205, 8.058], [4.96, 7.757, 10.407], [7.592, 0.254, 5.249], [8.222, 6.0, 16.952], [3.555, 4.084, 8.003], [7.455, 1.353, 10.324], [1.497, 9.49, 12.959], [6.85, 3.748, 11.541], [0.81, 2.432, 11.227], [6.264, 4.364, 6.245], [4.007, 6.505, 10.803], [9.728, 10.314, 9.656], [0.095, 5.665, 10.542], [4.898, 4.13, 8.917], [9.803, 1.827, 11.259], [6.743, 2.852, 5.795], [3.355, 4.049, 6.378], [0.742, 3.775, 12.102], [0.94, 9.397, 7.628], [4.732, 4.597, 5.689], [8.635, 9.6, 5.777], [7.379, 8.574, 9.744], [4.575, 9.468, 20.945], [10.489, 10.109, 15.382], [4.62, 4.265, 15.52], [0.72, 3.648, 18.303], [7.157, 6.074, 18.655], [7.344, 0.722, 22.705], [2.046, 9.466, 20.739], [0.804, 2.469, 22.327], [7.343, 7.724, 22.716], [8.408, 7.674, 19.024], [7.343, 4.217, 22.711], [4.9, 4.222, 22.753], [2.075, 9.164, 14.879], [4.9, 7.716, 22.756], [4.579, 2.471, 20.94], [5.849, 7.633, 18.567], [6.112, 0.811, 18.849], [5.892, 4.358, 18.119], [0.095, 9.155, 18.133], [1.116, 0.981, 17.617], [6.049, 2.469, 22.334], [9.822, 9.468, 20.948], [2.164, 2.408, 18.684], [3.404, 2.568, 16.978], [7.245, 2.358, 18.409], [4.902, 0.721, 22.756], [7.295, 5.977, 20.756], [6.047, 9.468, 22.337], [5.516, 6.676, 16.011], [3.199, 7.921, 19.049], [4.77, 0.772, 16.053], [0.798, 5.969, 22.33], [9.699, 0.463, 17.382], [2.007, 9.536, 18.652], [0.73, 7.482, 15.435], [3.461, 7.719, 21.224], [6.043, 5.97, 22.337], [8.348, 4.24, 18.989], [3.697, 7.996, 14.835], [8.708, 7.72, 21.238], [8.877, 2.354, 16.985], [7.293, 9.47, 20.752], [4.3, 7.822, 17.114], [4.578, 5.971, 20.937], [10.156, 4.223, 22.758], [8.228, 9.532, 17.15], [2.097, 7.722, 22.703], [3.163, 0.643, 19.141], [9.824, 5.972, 20.944], [9.792, 4.491, 17.304], [6.845, 9.488, 18.608], [8.658, 0.819, 19.078], [3.464, 4.22, 21.222], [0.126, 6.234, 17.922], [5.301, 9.622, 17.03], [2.05, 2.471, 20.739], [2.922, 0.476, 15.235], [2.097, 4.216, 22.696], [4.395, 6.13, 14.302], [3.466, 0.719, 21.222], [8.712, 4.221, 21.236], [10.157, 0.72, 22.756], [9.826, 2.473, 20.944], [0.802, 9.466, 22.329], [3.423, 3.982, 19.07], [8.714, 0.72, 21.234], [2.097, 0.717, 22.693], [2.607, 8.983, 16.874], [9.58, 7.686, 17.121], [2.047, 5.975, 20.743], [10.155, 7.717, 22.76], [7.299, 2.475, 20.75], [4.264, 4.28, 17.276], [9.083, 9.435, 14.314], [6.324, 3.624, 15.205], [1.867, 1.792, 15.832], [9.077, 8.6, 10.827], [5.382, 0.296, 14.261], [9.239, 9.137, 12.623], [7.891, 1.972, 15.219], [7.229, 6.48, 15.234], [2.519, 5.534, 14.724], [8.556, 7.917, 15.123], [0.056, 4.855, 15.49], [1.782, 5.924, 18.835], [3.38, 5.799, 17.346], [7.691, 3.302, 14.079], [6.208, 2.156, 16.546], [7.966, 0.213, 14.516]]}, "structure_after_r2SCAN": {"cell_angstrom": [10.5, 10.5, 28.0], "elements": "O O O O Si O O Si Si Si O O Si O O O O Si Si O O O O O Si Si O Si O O O O O Si Si Si O Si Si Si Si O O O O O O Si O O O O O O O O O O Si Si Si O O Si O O Si O O O Si O O O O O Hf O O Hf O O O O Hf O O O O O O O Hf O Hf O Hf O O Hf O O Hf Hf Hf Hf O Hf Hf O O Hf O O Hf O O O O O O Hf Hf O Hf O O O O O Hf Hf Hf O O Hf O Hf O O Hf O O O Mo Mo Li Li Li O O Li Li O O O Li O O O O", "tags": "10110100000110001001000101100101011111111000110110010101111011101001000121111222212212211111221112221112111221121212212121112112121222221221122211111111111111111", "positions_angstrom": [[2.532, 6.787, 10.19], [8.428, 9.501, 7.386], [1.193, 2.455, 9.615], [0.65, 6.078, 12.943], [6.46, 1.243, 5.91], [6.466, 5.315, 13.427], [7.334, 5.438, 5.627], [0.918, 10.482, 6.424], [5.293, 10.36, 8.154], [8.407, 6.592, 6.085], [3.147, 2.494, 5.993], [8.893, 4.951, 12.33], [5.958, 8.996, 10.555], [2.041, 4.934, 5.963], [6.105, 4.55, 7.876], [6.341, 0.931, 7.502], [5.266, 10.24, 9.742], [0.314, 2.493, 8.236], [7.405, 8.448, 8.082], [1.891, 9.903, 10.189], [0.814, 1.424, 7.146], [8.409, 8.034, 5.254], [5.873, 8.886, 7.693], [4.693, 5.261, 10.0], [0.693, 5.272, 6.831], [5.315, 0.214, 12.669], [5.563, 1.669, 11.999], [3.574, 0.929, 6.038], [9.287, 2.164, 8.63], [5.256, 2.704, 9.585], [3.861, 0.274, 7.514], [3.881, 10.235, 12.085], [2.281, 0.068, 5.526], [0.645, 9.471, 9.246], [1.094, 5.662, 14.474], [10.441, 5.042, 11.956], [3.947, 6.101, 12.317], [1.053, 6.57, 9.614], [9.01, 1.221, 9.923], [7.492, 4.21, 12.752], [2.294, 10.211, 11.774], [7.872, 6.982, 7.577], [10.147, 10.115, 5.475], [5.003, 0.852, 5.24], [6.321, 9.566, 12.021], [0.202, 7.971, 9.689], [0.218, 3.897, 7.495], [6.329, 2.339, 10.76], [1.76, 1.249, 11.984], [9.927, 5.966, 6.06], [1.153, 6.205, 8.058], [4.959, 7.763, 10.529], [7.592, 0.254, 5.249], [8.449, 5.555, 16.618], [3.555, 4.084, 8.003], [7.437, 1.249, 10.214], [1.759, 9.141, 12.83], [6.958, 3.722, 11.261], [0.8, 2.288, 11.214], [6.264, 4.364, 6.245], [4.01, 6.478, 10.791], [9.766, 10.285, 9.62], [0.117, 5.539, 10.411], [4.898, 4.13, 8.917], [9.76, 1.775, 11.237], [6.743, 2.852, 5.795], [3.355, 4.049, 6.378], [0.81, 3.665, 12.022], [0.94, 9.397, 7.628], [4.732, 4.597, 5.689], [8.635, 9.6, 5.777], [7.369, 8.557, 9.738], [4.779, 8.993, 20.571], [10.731, 9.714, 15.137], [4.695, 3.719, 15.143], [1.172, 3.1, 17.437], [7.277, 5.592, 18.241], [7.548, 0.247, 22.331], [2.25, 8.992, 20.365], [1.008, 1.994, 21.953], [7.547, 7.25, 22.342], [8.61, 7.2, 18.661], [7.547, 3.742, 22.337], [5.104, 3.748, 22.379], [2.414, 8.718, 14.728], [5.104, 7.242, 22.382], [4.783, 1.996, 20.566], [6.069, 7.226, 18.45], [6.215, 0.368, 18.219], [6.124, 3.78, 18.007], [0.262, 8.676, 17.838], [1.282, 0.445, 17.549], [6.253, 1.994, 21.96], [10.026, 8.993, 20.574], [2.484, 1.946, 18.307], [3.837, 2.083, 16.746], [7.48, 1.969, 18.026], [5.106, 0.246, 22.382], [7.499, 5.502, 20.382], [6.251, 8.993, 21.963], [5.741, 5.669, 16.386], [3.376, 7.4, 18.765], [5.082, 0.392, 16.244], [1.002, 5.494, 21.956], [9.911, -0.002, 17.055], [2.136, 9.113, 18.345], [0.982, 7.112, 15.266], [3.665, 7.244, 20.851], [6.247, 5.495, 21.963], [8.637, 3.784, 18.623], [4.102, 7.446, 14.814], [8.912, 7.246, 20.864], [9.149, 1.913, 16.674], [7.497, 8.995, 20.378], [4.509, 7.297, 17.049], [4.782, 5.496, 20.563], [10.36, 3.748, 22.384], [8.468, 9.049, 16.771], [2.301, 7.247, 22.329], [3.477, 0.151, 18.733], [10.028, 5.498, 20.57], [10.039, 4.026, 16.957], [7.116, 9.025, 18.254], [8.746, 0.289, 18.71], [3.668, 3.745, 20.848], [0.345, 5.724, 17.655], [5.599, 8.986, 16.706], [2.254, 1.996, 20.365], [3.223, -0.052, 15.216], [2.301, 3.741, 22.322], [4.49, 5.625, 14.13], [3.67, 0.244, 20.848], [8.916, 3.746, 20.863], [10.361, 0.246, 22.382], [10.03, 1.998, 20.57], [1.006, 8.992, 21.955], [3.637, 3.623, 18.684], [8.918, 0.245, 20.86], [2.301, 0.242, 22.319], [2.815, 8.42, 16.68], [9.805, 7.189, 16.836], [2.252, 5.5, 20.369], [10.359, 7.242, 22.386], [7.503, 2.0, 20.376], [4.579, 3.996, 16.946], [9.275, 9.078, 14.124], [5.963, 2.391, 14.376], [2.473, 1.649, 15.316], [9.082, 8.422, 10.714], [5.52, 0.48, 14.222], [9.471, 8.913, 12.416], [8.155, 1.722, 14.939], [7.507, 5.882, 15.006], [2.582, 5.072, 14.395], [8.786, 7.48, 14.783], [0.06, 4.577, 15.089], [2.059, 5.511, 18.463], [3.427, 5.34, 16.93], [7.658, 2.992, 13.738], [6.534, 1.821, 16.221], [8.162, -0.132, 14.353]]}, "run_times": ["melt and quench of 2 cells with the learned potential PET-MAD, 64 runs (161 atoms): 2,026 to 5,312 s each on 4 vCPUs (AMD EPYC, Intel Xeon).", "r²SCAN relaxation, 128 runs (161 atoms): 101 to 1,311 s each on 16 vCPUs (AMD EPYC, Intel Xeon).", "HSE06 single point, 4 runs (161 atoms): 416 to 1,036 s each on 16 vCPUs (AMD EPYC, Intel Xeon)."]}